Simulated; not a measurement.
{"formula": "BaCo2N2", "space_group": "I4/mcm", "property": "magnetic ordering temperature, exchange couplings and magnons", "method": {"name": "r²SCAN linear response, with a classical Monte Carlo", "program": "The DFT code and UppASD 6.0.2"}, "notes": ["The spins are turned slightly, with all the electrons free to relax, and the energy is mapped on E = −Σ J e·e over pairs of unit vectors, so a positive J favours parallel spins.", "The response is on a k-mesh of 512 points, with 112 empty bands and a smearing of 0.1 eV.", "The model leaves out anisotropy, which can hold a collinear order against a small gain.", "The Curie–Weiss temperature is much rougher than an ordering temperature, and can have the wrong sign where couplings compete.", "A coupling's neighbours are the number of such pairs that an atom of its first site has, on average.", "The remaining notes are on the crystal's structure and ground state.", "r²SCAN puts the magnetic metals Cr, Fe and Co too low in energy beside many of their compounds, so this crystal's energy above the hull may be too high."], "caution": "Some of these results are doubtful; see the notes after them.", "structure": {"cell": {"a": 6.039, "c": 9.005}, "sites": [["Ba", "4a", 0, 0, 0.25], ["Co", "8h", 0.132, 0.632, 0], ["N", "8h", 0.3361, 0.8361, 0]], "relaxed_in": "r²SCAN", "starting_structure": "a calculated one from the Materials Project"}, "values": {"neel_temperature_K": null, "mean_field_temperature_K": null, "curie_weiss_temperature_K": -760, "model_keeps_the_order": false, "magnon_bandwidth_meV": null, "mean_spins_with_what_they_induce_μB": {"Co": 0.37}, "chief_couplings": [{"pair": "Co–Co", "distance_Å": 2.26, "neighbours": 1, "spins": "opposed", "J_meV": -25.4}, {"pair": "Co–Co", "distance_Å": 3.34, "neighbours": 4, "spins": "half opposed", "J_meV": -19.5}, {"pair": "Co–Co", "distance_Å": 4.72, "neighbours": 2, "spins": "opposed", "J_meV": -12.4}, {"pair": "Co–Co", "distance_Å": 5.51, "neighbours": 4, "spins": "half opposed", "J_meV": -2.6}, {"pair": "Co–Co", "distance_Å": 6.04, "neighbours": 4, "spins": "parallel", "J_meV": -4.7}, {"pair": "Co–Co", "distance_Å": 6.21, "neighbours": 4, "spins": "parallel", "J_meV": -0.31}, {"pair": "Co–Co", "distance_Å": 6.21, "neighbours": 4, "spins": "parallel", "J_meV": -0.22}, {"pair": "Co–Co", "distance_Å": 6.28, "neighbours": 1, "spins": "opposed", "J_meV": -13.0}, {"pair": "Co–Co", "distance_Å": 8.54, "neighbours": 2, "spins": "parallel", "J_meV": -3.3}, {"pair": "Co–Co", "distance_Å": 8.54, "neighbours": 2, "spins": "parallel", "J_meV": -0.4}]}, "ground_state": {"method": "r²SCAN", "program": "dft", "energy_above_hull_meV_per_atom": 36, "magnetic_order": "antiferromagnetic", "kind_of_order_is_decided_in_this_method": false}, "notes_on_the_results": {"notes": ["With all its spins parallel, the crystal lies 1.4 meV per spin above this order in r²SCAN, which is far less than in the model. So its spins don't follow the model, and none of these values can be relied on.", "In this calculation it is a metal.", "All of one atom's couplings add up to: Co +45.7 meV. In such a sum each counts as positive where it favours this order. The model fades them out between 7 and 14 Å, and each sum is of the faded ones, though the chief couplings are given whole. Pairs that the crystal's symmetry relates have different couplings in this order, which no Heisenberg model on a rigid lattice would give. One cause may be that the order strains the cell, so that the pairs' lengths differ from those listed by up to 0.04 Å. The couplings are therefore averaged, and then add up to: Co +42.0 meV. In the model, parallel spins lie 119 meV per spin above this order, with the structure held.", "Cooled in UppASD, the model ends in a spiral or canted state, 2.7 meV per spin below this order. That gain is 11.3% of the cooled state's energy. In that state the Co–Co pairs at 3.34 Å that are parallel in this order have a mean cosine of +0.50, and the Co–Co pairs at 6.04 Å that are parallel in this order have a mean cosine of +0.25. That is for the averaged couplings. With those that were calculated, a small turn lowers this order's energy.", "In a classical Monte Carlo (UppASD) the cooled state orders at 48 K, against 183 K in mean field. Since that state isn't the collinear order that was calculated, neither of its temperatures is given as a value. Couplings from small turns may not hold so far from the calculated order, so they suggest only that turning some spins would lower it. In one direction its order has next to no stiffness, since its layers or chains are hardly coupled or since couplings cancel, and a lone layer or chain of such spins never quite orders. So the Monte Carlo's figure is only an estimate: the temperature at which the order spreads across the finite sample that was simulated, or across one of its layers. Whether and where the real crystal orders would depend on its anisotropy and on quantum fluctuations, which are left out.", "The remaining notes are on the crystal's structure and ground state.", "The magnetic order is undecided, since the lowest states are too close to rank with confidence. DFT often gives a metal weak moments that the real one lacks, so this one's may not be real.", "In its magnetic order, a distortion strains the crystal by up to 0.6% and shifts atoms by up to 0.04 Å, which is averaged out in the structure that is given.", "Without a U, r²SCAN may turn an insulating nitride with moments into a metal: in our tests HSE06 opened a gap of over 0.3 eV in 12 of 40 such metals."]}, "run_times": {"this_property": ["r²SCAN single point (10 atoms, 5×5×5 k-mesh, spin-polarised, light settings): 20 s on 4 vCPUs (AMD EPYC).", "r²SCAN single point with exchange couplings (10 atoms, 8×8×8 k-mesh, spin-polarised): 41 min on 16 vCPUs (AMD EPYC).", "UppASD, classical Heisenberg Monte Carlo temperature scan with the model's ground state (4 spins and 562 couplings per cell, supercells of some thousands of spins): 39 s on 16 vCPUs (AMD EPYC).", "Together these used 11 vCPU-hours."]}}